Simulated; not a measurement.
{"material": "amorphous In₄₄Zn₃₇Si₁₉ oxide", "family": "amorphous oxide semiconductors", "design": {"base": "In", "second": "Zn", "second_percent": 37, "third": "Si", "third_percent": 19, "fourth": null, "fourth_percent": 0}, "nominal_atomic_percent": {"In": 18.26, "O": 58.51, "Si": 7.88, "Zn": 15.35}, "method": "One cell of this glass, which learned potentials quenched from the melt and DFT then relaxed. One cell's values scatter about the glass's. Springs kept the hot anions from pairing. So fast a quench leaves more disorder than a real glass has, and the composition may really crystallise or unmix. VASP then calculated the cells in r²SCAN+rVV10 at one k-point, without spin. A cell counts as relaxed if no force is over 0.15 eV/Å. A learned potential proposes how the ions follow a strain or a field, and directions in which it slides are pinned. That can leave one cell's modulus a fifth too high. The moduli are Voigt's averages, an upper bound. Neighbours are counted within 1.32 times the cation's usual distance to its three nearest anions, and their means are over the cations. The mean bond length averages each kind of bond's median. The formation energy is from the elements' crystals and molecules, whose runs had their own cutoff and k-meshes, with no correction. The electrons' responses are plain r²SCAN's. ε∞ is from our DFT code, by perturbation theory on a 3×3×3 mesh, with the cells as VASP had relaxed them. The ions' part of κ is VASP's, with Born charges from a finite field at one k-point. The spectrum is VASP's, of independent electrons on a 3×3×3 mesh, with the empty bands raised by HSE06's shift. Tauc's line is fitted where α is 30,000 to 200,000 per cm, and no gap is given where it ends well below the cells' lowest transitions. The index is at 633 nm, from our DFT code's ε∞, with that spectrum's dispersion.", "check_against_measurements": {"summary": "Against measurements on dense films and bulk glasses of oxides and oxynitrides, this method's mean error, and its root-mean-square error in a change, were: density 1% low and 5% (45 cases); Young's modulus 18% low and 21% (29 cases); index 1% high and 3% (34 cases); dielectric constant κ 3% low and 37% (76 cases); Tauc gap 13% low and 23% (31 cases, and 1 with no value). Over amorphous materials of all sorts, they were 1% high and 2% for 50 bond lengths, and 1% high and 13% for 53 coordination numbers. No formation energy or thermal conductivity was compared. Those cases had ε∞ from VASP's finite field at one k-point, so the index and κ with our DFT code's ε∞ haven't been compared with measurements.", "properties": {"density": {"bar": "met", "least_change_taken_as_resolved": "12%"}, "Young's modulus": {"bar": "missed, with an error in a change of 21% (23% among films), against a bar of 11% and 64% for predicting no change", "least_change_taken_as_resolved": "26%"}, "refractive index": {"bar": "missed, with an error in a change of 4.1% among films, against a bar of 3.5% and 19% for predicting no change", "least_change_taken_as_resolved": "7%"}, "dielectric constant κ": {"bar": "missed, with an error in a change of 37% (45% among films), against a bar of 15% and 90% for predicting no change", "least_change_taken_as_resolved": "57%"}, "mean bond length": {"bar": "missed, with an error in a change of 2.7% among films, against a bar of 2% and 22% for predicting no change", "least_change_taken_as_resolved": "4%"}, "mean coordination number": {"bar": "missed, with an error in a change of 13% (15% among films), against a bar of 10% and 69% for predicting no change", "least_change_taken_as_resolved": "17%"}}}, "atoms_in_the_cell": {"In": 18, "O": 59, "Si": 8, "Zn": 16}, "density_g_per_cm3": 5.574, "youngs_modulus_gpa": 96.556, "mean_coordination": 4.81, "mean_bond_length_angstrom": 2.015, "formation_energy_ev_per_atom": -1.998, "static_dielectric_constant": 14.163, "refractive_index": 2.001, "bulk_modulus_gpa": 107.596, "shear_modulus_gpa": 35.75, "electronic_dielectric_constant": 3.824, "hse06_gap_between_levels_at_gamma_ev": 2.317, "failures": [], "structure_from_the_learned_potential": {"cubic_cell_side_angstrom": 10.877, "positions_angstrom": {"In": [[6.501, 7.818, 8.068], [0.55, 2.644, 9.325], [1.994, 2.618, 6.256], [8.149, 5.406, 5.743], [9.567, 0.286, 0.423], [6.149, 7.705, 4.337], [4.154, 10.302, 6.277], [9.432, 2.607, 6.502], [5.805, 0.95, 0.537], [7.007, 7.761, 0.333], [0.328, 4.726, 0.862], [4.165, 2.267, 8.58], [4.231, 5.485, 6.694], [6.753, 0.185, 8.187], [10.135, 2.743, 3.23], [4.484, 9.59, 2.45], [10.046, 8.271, 1.694], [9.728, 8.186, 8.99]], "O": [[1.902, 5.803, 4.113], [5.279, 6.124, 8.437], [5.603, 2.07, 4.054], [8.749, 4.366, 7.439], [2.913, 7.921, 2.416], [7.792, 1.248, 10.638], [1.724, 3.792, 10.56], [6.393, 10.689, 2.187], [0.692, 10.277, 3.785], [3.061, 7.674, 10.768], [8.85, 3.525, 4.738], [2.423, 0.95, 2.803], [9.994, 9.581, 5.741], [6.003, 9.493, 6.934], [10.499, 7.921, 3.7], [9.865, 5.08, 2.707], [8.467, 6.719, 1.395], [9.021, 10.066, 2.208], [6.99, 4.255, 9.611], [5.995, 8.929, 9.842], [8.459, 9.681, 7.965], [7.375, 7.319, 6.166], [9.207, 9.053, 10.793], [3.422, 4.94, 2.086], [4.388, 9.253, 4.462], [5.012, 1.196, 6.926], [1.566, 8.495, 5.484], [8.01, 6.985, 9.321], [10.404, 5.969, 5.933], [0.682, 0.689, 10.431], [3.194, 9.539, 8.118], [7.615, 4.058, 1.947], [4.554, 2.373, 1.26], [9.848, 4.001, 10.264], [10.582, 1.473, 7.713], [6.201, 4.412, 6.296], [4.406, 4.029, 9.727], [3.853, 10.431, 0.68], [1.062, 9.268, 1.061], [2.057, 6.252, 7.143], [0.738, 6.791, 1.091], [1.145, 3.764, 2.569], [9.927, 2.179, 1.322], [2.513, 0.622, 5.487], [3.71, 3.545, 6.938], [10.668, 6.302, 8.522], [3.023, 3.409, 4.338], [2.219, 1.66, 8.301], [5.233, 0.77, 9.481], [5.666, 6.036, 0.179], [0.523, 1.89, 4.699], [4.501, 6.68, 5.102], [5.723, 7.858, 2.178], [8.309, 1.182, 3.61], [7.551, 6.027, 3.783], [7.405, 9.486, 4.234], [0.5, 9.27, 8.327], [0.655, 3.964, 7.287], [7.677, 1.775, 7.278]], "Si": [[0.233, 9.031, 4.728], [7.776, 10.617, 3.114], [5.604, 5.12, 9.734], [2.409, 4.505, 3.304], [8.281, 5.465, 2.445], [1.968, 7.911, 1.051], [1.567, 0.69, 4.16], [0.519, 5.627, 7.204]], "Zn": [[7.208, 2.804, 3.51], [7.024, 3.483, 7.839], [4.312, 6.567, 1.491], [3.412, 3.674, 0.528], [4.064, 9.204, 9.931], [1.902, 8.175, 7.447], [8.331, 3.074, 0.314], [8.088, 9.199, 6.015], [5.313, 2.729, 5.762], [1.964, 0.182, 1.012], [4.015, 2.169, 3.073], [8.936, 5.269, 9.138], [0.021, 6.056, 4.094], [1.708, 10.725, 8.873], [10.166, 10.561, 7.395], [2.901, 7.535, 4.402]]}}, "structure_relaxed_by_dft": {"cubic_cell_side_angstrom": 10.845, "positions_angstrom": {"In": [[6.479, 7.807, 8.043], [0.534, 2.637, 9.282], [1.913, 2.538, 6.302], [8.087, 5.402, 5.731], [9.529, 0.255, 0.404], [6.138, 7.696, 4.321], [4.239, 10.336, 6.277], [9.356, 2.579, 6.457], [5.735, 0.924, 0.531], [7.023, 7.771, 0.335], [0.302, 4.707, 0.849], [4.173, 2.299, 8.535], [4.166, 5.491, 6.695], [6.871, 0.166, 8.409], [10.09, 2.708, 3.203], [4.449, 9.592, 2.475], [10.025, 8.237, 1.695], [9.732, 8.147, 8.975]], "O": [[1.884, 5.758, 4.109], [5.266, 6.13, 8.415], [5.589, 2.023, 4.025], [8.689, 4.337, 7.401], [2.899, 7.92, 2.414], [7.733, 1.156, 10.496], [1.701, 3.802, 10.505], [6.387, 10.68, 2.179], [0.68, 10.22, 3.766], [3.078, 7.653, 10.728], [8.805, 3.537, 4.707], [2.459, 0.877, 2.796], [9.948, 9.53, 5.734], [6.084, 9.559, 6.984], [10.442, 7.864, 3.693], [9.826, 5.027, 2.687], [8.458, 6.68, 1.378], [8.999, 10.035, 2.207], [6.954, 4.207, 9.581], [6.031, 8.97, 9.821], [8.534, 9.676, 8.007], [7.344, 7.322, 6.147], [9.153, 8.996, 10.771], [3.413, 4.945, 2.072], [4.409, 9.253, 4.48], [4.996, 1.298, 6.875], [1.546, 8.443, 5.465], [7.984, 6.962, 9.276], [10.362, 5.969, 5.949], [0.653, 0.695, 10.39], [3.252, 9.499, 8.077], [7.559, 4.031, 1.911], [4.559, 2.407, 1.231], [9.801, 3.959, 10.211], [10.674, 1.488, 7.537], [6.136, 4.406, 6.282], [4.372, 4.055, 9.683], [3.843, 10.403, 0.682], [1.055, 9.243, 1.028], [2.06, 6.245, 7.148], [0.742, 6.763, 1.08], [1.148, 3.718, 2.535], [9.805, 2.142, 1.298], [2.493, 0.581, 5.496], [3.6, 3.568, 6.915], [10.65, 6.275, 8.543], [3.04, 3.372, 4.304], [2.238, 1.647, 8.337], [5.165, 0.755, 9.444], [5.684, 6.044, 0.18], [0.538, 1.873, 4.643], [4.488, 6.675, 5.098], [5.716, 7.874, 2.166], [8.31, 1.182, 3.641], [7.509, 6.001, 3.759], [7.385, 9.467, 4.235], [0.547, 9.233, 8.332], [0.643, 3.964, 7.306], [7.708, 1.718, 7.362]], "Si": [[0.211, 8.98, 4.715], [7.762, 10.594, 3.12], [5.591, 5.12, 9.709], [2.406, 4.471, 3.286], [8.239, 5.429, 2.422], [1.97, 7.887, 1.034], [1.574, 0.655, 4.149], [0.521, 5.616, 7.211]], "Zn": [[7.178, 2.798, 3.489], [6.957, 3.431, 7.785], [4.33, 6.56, 1.501], [3.379, 3.684, 0.509], [4.083, 9.184, 9.896], [1.933, 8.171, 7.416], [8.244, 3.043, 0.241], [8.021, 9.262, 6.051], [5.147, 2.805, 5.657], [1.949, 0.193, 0.989], [4.008, 2.152, 3.03], [8.888, 5.241, 9.093], [10.844, 5.995, 4.1], [1.758, 10.682, 8.856], [10.218, 10.528, 7.363], [2.885, 7.504, 4.386]]}}, "run_times": ["r²SCAN response to a field in our DFT code, 4 runs (99 to 101 atoms): 25 to 31 s each on one H100."]}